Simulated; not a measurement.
{"formula": "Na3PuS4", "space_group": "P2/c", "property": "relaxed structure and formation energy", "method": {"name": "r²SCAN", "program": "dft", "known_error": "On compounds of Pa to Cm in our tests, with or without rVV10, it missed over 50 measured formation enthalpies by 0.07 to 0.08 eV per atom and 147 volumes by 2.2% on average."}, "notes": ["A learned potential took the relaxation's first steps, and DFT finished it. No distortion of lower symmetry was looked for, except any that an order of spins or orbitals brings, so the crystal may be unstable against one.", "The values with spin–orbit coupling rest on a further run, with no atom moved and the spins started along c. All the others leave it out. With Pa to Cm we haven't tested the coupling's effect on the formation energy against measurement, and it can differ much between functionals and between programs.", "The hull is built from a list of measured and predicted phases of these elements, in the same method. Most of those were relaxed by a learned potential and then loosely by DFT, which in a few left the potential's cell as it was.", "In our tests the cohesive energies of Th to Cm missed by up to 1 eV per atom.", "The density takes Pu's mass number as 244.", "A label such as Na1 counts that element's sites, in the structure's order.", "Our list of phases has no other structure of this formula, so none was compared.", "A partly filled 5f shell has several states in r²SCAN, and a calculation can end in one that is up to 0.1 eV per atom above the lowest, with another gap and another ranking of the magnetic orders.", "The moments on plutonium are the spins alone, without the orbital moment, which opposes the spin and is usually as large or larger. The real moments on plutonium, and their order, may be quite different, or they may vanish.", "Plutonium has no stable isotope, so this crystal is radioactive.", "r²SCAN can choose the wrong magnetic order, or give one to a crystal that really has none."], "caution": "Some of these results are doubtful; see the notes after them.", "structure": {"cell": {"a": 6.974, "b": 8.017, "c": 6.915, "beta": 110.32}, "sites": [["Na", "2e", 0, 0.1137, 0.25], ["Na", "2e", 0, 0.6303, 0.25], ["Na", "2f", 0.5, 0.8794, 0.25], ["Pu", "2f", 0.5, 0.3698, 0.25], ["S", "4g", 0.2632, 0.1468, 0.0269], ["S", "4g", 0.2803, 0.3939, 0.4989]], "relaxed_in": "r²SCAN", "before_relaxation": {"source": "a calculated one from the Alexandria database", "space_group": "P2/c", "cell": {"a": 7.023, "b": 8.083, "c": 6.898, "beta": 110.08}, "sites": [["Na", "2e", 0, 0.1129, 0.25], ["Na", "2e", 0, 0.6283, 0.25], ["Na", "2f", 0.5, 0.8813, 0.25], ["Pu", "2f", 0.5, 0.3711, 0.25], ["S", "4g", 0.2635, 0.1494, 0.0268], ["S", "4g", 0.2837, 0.3944, 0.4991]]}}, "values": {"formation_energy_eV_per_atom": -1.451, "energy_above_hull_meV_per_atom": 72, "cohesive_energy_eV_per_atom": 3.74, "band_gap_eV": 0.32, "gap_is_direct": false, "least_direct_gap_eV": 0.43, "density_g_per_cm3": 4.04, "volume_Å3_per_atom": 22.66, "magnetic_order": "ferromagnetic", "kind_of_order_is_decided_in_this_method": false, "net_moment_μB_per_formula_unit": 3.0, "formation_energy_with_spin_orbit_eV_per_atom": -1.481, "band_gap_with_spin_orbit_eV": 0.38, "dimensions_of_bonding": 3, "is_polar": false, "nearest_neighbours_Å": {"Pu–S": 2.56, "Na–S": 2.79}, "neighbours": {"Na1": "6 S (2 at 2.79, 2 at 2.99 and 2 at 3.08 Å) [NaS₆ octahedron, uneven bonds, angles 80 to 95°]", "Na2": "6 S (2 at 2.79, 2 at 2.84 and 2 at 3.04 Å) [NaS₆ octahedron, angles 82 to 100°]", "Na3": "6 S (2 at 2.82, 2 at 2.88 and 2 at 2.94 Å) [NaS₆ octahedron, angles 81 to 99°]", "Pu": "6 S (2 at 2.56, 2 at 2.67 and 2 at 2.68 Å) [PuS₆ octahedron, angles 82 to 93°]", "S1": "1 Pu at 2.56 Å and 5 Na at 2.79 to 2.99 Å", "S2": "2 Pu at 2.67 and 2.68 Å and 4 Na at 2.84 to 3.08 Å"}, "shortest_distances_of_other_pairs_Å": {"Na–Na": 3.88, "Na–Pu": 3.93}, "lowest_mixture_of_other_formulas": [{"formula": "Na2PuS3", "space_group": "C2/m", "share_of_atoms": 0.75, "formation_energy_eV_per_atom": -1.695, "structure_is_by_analogy": true}, {"formula": "Na2S2", "space_group": "P6_3/mmc", "share_of_atoms": 0.25, "formation_energy_eV_per_atom": -1.007, "structure_is_from": "the Materials Project"}], "energy_above_that_mixture_meV_per_atom": 72}, "notes_on_the_results": {"notes": ["Through its 6 S, Na1 shares edges with 10 Na and 2 Pu, and corners with 2 Na (Na–S–Na 169°) and 4 Pu. Through its 6 S, Na2 shares edges with 8 Na and 4 Pu, and corners with 4 Na (Na–S–Na 170°) and 2 Pu. Through its 6 S, Na3 shares edges with 8 Na and 4 Pu, and corners with 6 Na (Na–S–Na 169 to 170°). Through its 6 S, Pu shares edges with 10 Na and 2 Pu, and corners with 6 Na.", "The formation energy is relative to bcc Na, distorted δ-Pu (not its usual form, antiferromagnetic in r²SCAN, unlike the real metal) and orthorhombic S₈.", "The magnetic order is undecided, since an order that lay near or below parallel spins in rougher runs has no final run on this structure.", "The band gap is indirect, from Γ to the zone-boundary point k = (0.5, 0, 0). Both edges of the gap belong to the majority spin. The least direct gap within one spin lies at a point near k = (0.02, 0, 0.17). r²SCAN puts the filled 5f levels of plutonium too high and the empty ones too low, so the real gap may be much wider than r²SCAN's. Here k is in the reciprocal axes of the conventional cell.", "Spin–orbit coupling changes the gap by at most a third, and on average narrows the direct gaps by under a third of the least one, so the bands are taken not to be inverted by it."]}, "run_times": {"relaxation_and_ground_state": ["The learned potential PET-OMat, first guess at the structure, which DFT may not use (16 atoms): 11 s on 4 vCPUs (AMD EPYC).", "r²SCAN single point (16 atoms, 36 k-points, spin-polarised): 98 s on 4 vCPUs (Intel Xeon).", "r²SCAN single point, 20 runs (spin-polarised): from 17 s (16 atoms, 60 k-points, light settings) to 12 min (64 atoms, 15 k-points, light settings) on 16 vCPUs, summing to 41 min.", "r²SCAN single point, 5 runs (spin-polarised): from 11 min (32 atoms, 96 k-points) to 1.7 h (64 atoms, 48 k-points) on 32 vCPUs, summing to 2.7 h.", "r²SCAN relaxation (16 atoms, 60 k-points, spin-polarised, 8 steps): 89 s on 16 vCPUs (AMD EPYC).", "r²SCAN relaxation, 4 runs (spin-polarised): from 34 min (32 atoms, 30 k-points, 6 steps) to 2.6 h (64 atoms, 16 k-points, 8 steps) on 32 vCPUs (Intel Xeon), summing to 7.5 h.", "r²SCAN relaxation, with its SCF unconverged, 4 runs (spin-polarised): from 4.3 min (64 atoms, 18 k-points) to 32 min (64 atoms, 48 k-points) on 16 vCPUs, summing to 48 min.", "r²SCAN single point, with its SCF unconverged, 2 runs (spin-polarised): 9.4 min (32 atoms, 96 k-points) and 19 min (64 atoms, 48 k-points) on 16 vCPUs (Intel Xeon).", "r²SCAN single point with band energies, 4 runs (16 atoms, spin-polarised): from 1.9 min (48 k-points, bands at 20 k-points) to 12 min (120 k-points, bands at 204 k-points) on 16 vCPUs, summing to 21 min.", "r²SCAN+SOC single point with band energies, 2 runs (16 atoms, 48 k-points): 11 min (bands at 20 k-points) and 63 min (with a search for the band edges over many further k-points) on 16 vCPUs.", "Together these used 384 vCPU-hours."]}}